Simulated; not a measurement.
{"formula": "MgZnO2", "space_group": "Pmc2_1", "property": "a dopant's or impurity's charge states, levels and formation energy", "of": {"defect": "Na on Mg's site"}, "series": ["Guests on Mg's site in MgZnO2 (Pmc2_1)", "Na on Mg's site in different crystals"], "results": {"r²SCAN": {"method": {"name": "r²SCAN supercell at one k-point, searched from several starting structures in PBEsol, corrected for its size, and set against HSE06's band edges, with the energies of the states that are stable or nearly so from a larger supercell of 160 atoms", "program": "VASP 6.6.1 for the supercells and the alignment of the band edges, and our DFT code for the host's permittivities, gap in HSE06 and competing phases, with our own scripts for the search, the relaxations and the size correction", "known_error": "As it's run here, 23 levels of single acceptors were 0.20 eV from measured ones on average, or 48% of their mean depth, and mostly too deep. It gave no value for 1 more, which may be the harder ones. The tests of the method as it's run here weren't blind: the calculation, and our rules for which values count, were refined after results on those cases had been seen, though nothing was fitted to them. With earlier builds and no larger supercell, a blind test missed our pass mark on 15 acceptors, whose depths were 0.20 eV from measured ones on average (75% of the mean depth), and mostly too large. Localised holes have come out as much as 0.8 eV too deep, which for Zn in Ga₂O₃ was 108% of the measured depth. Formation energies were checked only for 8 interstitial 3d metals in Si, and were 0.43 eV (16%) from measured ones on average, and mostly too low.", "formation_energies": "They are VASP's, all lowered by 0.02 eV, which is our DFT code's difference from it on single points at a charge of −1, each with its own elements. That is because VASP's PAW files here are lighter."}, "values": {"host_band_gap_in_HSE06_eV": 3.87, "stable_charges": [0, -1], "further_charges_may_be_stable": true, "transition_levels": [{"charges": "0/-1", "rests_on": "the carrier's orbital in the distorted cell without it, which avoids self-interaction", "above_valence_band_eV": 1.18, "below_conduction_band_eV": 2.69, "kind": "hole localised at the defect"}], "formation_energy_with_fermi_level_at_valence_band_top_eV": {"+1": 2.16, "0": 1.59, "-1": 2.77}, "formation_energy_with_fermi_level_in_mid_gap_eV": 0.83, "growth_for_these_energies": {"favours_the_defect": "most", "chemical_potentials_from_elements_at_0_K_eV": {"Na": -1.72, "Mg": -4.85}, "in_equilibrium_with": ["the phases into which the crystal would decompose, in its place", "O₂ gas at 1000 K and 1 bar", "solid Na₂Zn₂O₃ from the Materials Project", "solid ZnO from the Materials Project", "solid MgO from the Materials Project"]}, "unpaired_electrons": {"0": 1, "-1": 0}, "capture_of_a_carrier": {"charge_before": 0, "captures": "electron", "zero_phonon_line_eV": 2.69, "relaxation_energy_eV": 0.7, "mean_phonon_energy_meV": 56, "huang_rhys_factor": 12.5, "classical_barrier_to_nonradiative_capture_eV": 1.41, "emission_peak_if_radiative_eV": 1.99, "emission_width_at_300_K_eV": 0.52}}, "bader_charges": {"method": "Bader's partition of r²SCAN's density in our DFT code, on VASP's structures and spins, in units of e. They are usually much smaller than formal charges.", "by_the_cell's_charge": {"−1": {"guest": 0.85, "atom_that_it_replaces": 1.74, "nearest_neighbours": [{"element": "O", "count": 4, "mean_charge": -1.45, "in_the_perfect_crystal": -1.5}]}}}, "second_code": {"method": "Our DFT code repeated the stable states in r²SCAN as single points on VASP's structures and spins, with its own PAW files and its own energies of the elements. It then searched each for a lower electronic state, with the spin free and the atoms held. The structures, the band edges, any change in a larger supercell and any hydrogen-like estimate are taken from the first calculation, so those aren't checked. For a localised carrier only the closed shell at its structure was repeated, since its energy is taken from that.", "levels_above_valence_band": {"(0/−1)": {"VASP_eV": 1.18, "dft_eV": 1.17, "difference_as_percent_of_the_gap": -0.1}}, "formation_energy_from_the_elements_in_mid_gap": {"VASP_eV": 3.98, "dft_eV": 3.96, "difference_as_percent": -0.5}, "search_by_charge": {"−1": "It found no state more than 0.05 eV lower."}}}, "HSE06": {"method": {"name": "HSE06 supercell at one k-point, with the atoms relaxed from where r²SCAN left them after a search in PBEsol, and also from where the other hybrid did, and from its own state with a further hole, and corrected for its size, with r²SCAN's changes of energy in a larger supercell of 160 atoms", "program": "Our DFT code, after the semilocal runs in VASP 6.6.1, with our own scripts for the search, the relaxations and the size correction", "known_error": "As it's run here, 22 levels of single acceptors were 0.12 eV from measured ones on average, or 29% of their mean depth. It gave no value for 2 more, which may be the harder ones. The tests of the method as it's run here weren't blind: the calculation, and our rules for which values count, were refined after results on those cases had been seen, though nothing was fitted to them. It usually binds a localised hole less deeply than the study in r²SCAN does."}, "values": {"host_band_gap_eV": 3.87, "stable_charges": [1, 0, -1], "further_charges_may_be_stable": true, "transition_levels": [{"charges": "+1/0", "above_valence_band_eV": 0.17, "below_conduction_band_eV": 3.7}, {"charges": "0/-1", "above_valence_band_eV": 0.7, "below_conduction_band_eV": 3.17}], "capture_of_a_carrier": {"charge_before": 0, "captures": "electron", "zero_phonon_line_eV": 3.17, "relaxation_energy_eV": 0.8, "mean_phonon_energy_meV": 54, "huang_rhys_factor": 14.9, "classical_barrier_to_nonradiative_capture_eV": 1.74, "emission_peak_if_radiative_eV": 2.37, "emission_width_at_300_K_eV": 0.56}}}, "DD-RSH-CAM": {"method": {"name": "DD-RSH-CAM supercell at one k-point, with the atoms relaxed from where r²SCAN left them after a search in PBEsol, and from its own state with a further hole, and corrected for its size, with r²SCAN's changes of energy in a larger supercell of 160 atoms", "program": "Our DFT code, after the semilocal runs in VASP 6.6.1, with our own scripts for the search, the relaxations and the size correction", "known_error": "As it's run here, 20 levels of single acceptors were 0.53 eV from measured ones on average, or 122% of their mean depth, and mostly too deep. We count that as a miss. It gave no value for 4 more, which may be the harder ones. The tests of the method as it's run here weren't blind: the calculation, and our rules for which values count, were refined after results on those cases had been seen, though nothing was fitted to them. Localised holes have come out over 1 eV too deep, which for Li in MgO is over 150% of the measured depth."}, "values": {"host_band_gap_eV": 5.73, "stable_charges": [1, 0, -1], "further_charges_may_be_stable": true, "transition_levels": [{"charges": "+1/0", "above_valence_band_eV": 1.66, "below_conduction_band_eV": 4.07}, {"charges": "0/-1", "above_valence_band_eV": 2.28, "below_conduction_band_eV": 3.45}], "capture_of_a_carrier": {"charge_before": 0, "captures": "electron", "zero_phonon_line_eV": 3.45, "relaxation_energy_eV": 1.23, "mean_phonon_energy_meV": 49, "huang_rhys_factor": 24.9, "classical_barrier_to_nonradiative_capture_eV": 1.01, "emission_peak_if_radiative_eV": 2.23, "emission_width_at_300_K_eV": 0.67}}}}, "agreement": "The functionals r²SCAN, HSE06 and DD-RSH-CAM agree that this defect can turn negative (an acceptor level), but not on whether it can also turn positive (a donor level): in r²SCAN it is stable at a charge of 0 and −1; in HSE06 and DD-RSH-CAM at +1, 0 and −1. A level counts here however deep it is, and needn't dope the crystal. Further charges may be stable in each. Of the levels that can be compared, (+1/0) differs most: HSE06 and DD-RSH-CAM put it 4% and 29% of the way up their gaps, and differ by 25% of the gap. These results aren't independent: the hybrids start from r²SCAN's structures and spins, from each other's, or from their own with a further hole, and try no other charge, and r²SCAN takes HSE06's band edges. At a charge of +1 the two hybrids ended in different structures. Each tried the other's only where its notes say so, and no value of r²SCAN's comes from either. At a charge of +1 their spins differ, with a net moment of 0 μB in r²SCAN, 0 μB in HSE06 and 2 μB in DD-RSH-CAM.", "formation_energy_from_the_elements_in_mid_gap": {"about": "The guest comes from its element at 0 K, and any atom that it replaces returns to its own, so no compound limits their chemical potentials. The Fermi level is in the middle of HSE06's gap, and each method has its own lowest charge there. The elements have r²SCAN's structures and magnetic orders in each method, but for weak moments and moves worth under 0.05 eV, and any change that r²SCAN found in a larger supercell is added in each, unless the notes on HSE06 say otherwise. Unless it's noted otherwise, the r²SCAN and rev-vdW-DF2 values are VASP's, shifted by our DFT code's difference from it on single points in r²SCAN. The HSE06 value comes from the same code and supercells as its levels, with no dispersion forces. The rev-vdW-DF2 value comes from single points in VASP on r²SCAN's structures and spins, at each charge within 0.5 eV of the lowest in r²SCAN. HSE06's and rev-vdW-DF2's formation energies haven't been checked against measurements.", "r²SCAN": {"program": "VASP, shifted towards our DFT code", "charge": -1, "energy_eV": 3.96}, "HSE06": {"program": "our DFT code", "charge": -1, "energy_eV": 4.01, "by_charge_with_fermi_level_at_valence_band_top_eV": {"+1": 5.08, "0": 5.25, "−1": 5.94}}, "rev-vdW-DF2": {"program": "VASP, shifted towards our DFT code", "charge": -1, "energy_eV": 4.01}, "agreement": {"on_the_sign": "they agree", "spread_eV": 0.05, "spread_as_percent_of_the_mean_size": 1}}, "explaining_quantities": {"about": "These are for the first supercell, and the charges that came out stable, except those whose energy is only an estimate. Each functional relaxes from the last one's structure, and stops once it's predicted to gain under 8 meV more (16 in r²SCAN, after its first step), so distances may be a few hundredths of an Å off its own minimum, or still the last one's. One k-point can split bonds that should be equal, by as much as 6% for a soft centre in a narrow gap, and so a splitting of that size doesn't show a real distortion. A guest's move off its site may be false too. Orbitals are Kohn–Sham ones at the supercell's one k-point, which misses the band edges, and count from that functional's own valence-band top with no correction for the cell's charge, so they aren't transition levels. The nearest atoms needn't all be bonded.", "host_band_edges_on_r²SCAN's_structure_with_the_mean_potentials_aligned": {"r²SCAN": {"valence_band_top_eV": 0.0, "conduction_band_bottom_eV": 2.66}, "HSE06": {"valence_band_top_eV": -0.92, "conduction_band_bottom_eV": 2.95}}, "host_static_permittivity_in_r²SCAN_principal_values": [6.5, 6.9, 7.7], "r²SCAN": {"moments_and_shares": "within VASP's atomic spheres", "nearest_atoms_of_the_replaced_atom_Å": {"O": [1.96, 1.96, 1.97, 1.97]}, "by_charge": {"0": {"nearest_atoms_Å": {"O": [2.14, 2.14, 2.16, 2.29]}, "guest_off_its_site_Å": 0.04, "largest_move_of_a_host_atom_Å": 0.28, "percent_of_the_trapped_carrier_on_the_guest": 1}, "-1": {"nearest_atoms_Å": {"O": [2.17, 2.17, 2.19, 2.22]}, "guest_off_its_site_Å": 0.01, "largest_move_of_a_host_atom_Å": 0.26, "the_cell's_moment_μB": 0, "highest_filled_orbital": {"eV": 0.18, "percent_on_the_guest": 0}, "lowest_empty_orbital": {"eV": 3.61, "percent_on_the_guest": 0}}}}, "HSE06": {"moments_and_shares": "Hirshfeld's and Voronoi's, in our DFT code", "nearest_atoms_of_the_replaced_atom_Å": {"O": [1.96, 1.96, 1.97, 1.98]}, "by_charge": {"+1": {"nearest_atoms_Å": {"O": [2.11, 2.14, 2.17, 2.18]}, "guest_off_its_site_Å": 0.49, "largest_move_of_a_host_atom_Å": 1.0, "the_cell's_moment_μB": 0, "highest_filled_orbital": {"eV": 0.16, "percent_on_the_guest": 2}, "lowest_empty_orbital": {"eV": 4.33, "percent_on_the_guest": 2}}, "0": {"nearest_atoms_Å": {"O": [2.14, 2.14, 2.16, 2.32]}, "guest_off_its_site_Å": 0.06, "largest_move_of_a_host_atom_Å": 0.29, "the_cell's_moment_μB": 1, "moment_on_the_guest_μB": 0.01, "highest_filled_orbital": {"eV": 0.14, "percent_on_the_guest": 1}, "lowest_empty_orbital": {"eV": 0.98, "percent_on_the_guest": 3}}, "-1": {"nearest_atoms_Å": {"O": [2.17, 2.17, 2.19, 2.22]}, "guest_off_its_site_Å": 0.02, "largest_move_of_a_host_atom_Å": 0.27, "the_cell's_moment_μB": 0, "highest_filled_orbital": {"eV": 0.19, "percent_on_the_guest": 1}, "lowest_empty_orbital": {"eV": 4.85, "percent_on_the_guest": 1}}}}, "DD-RSH-CAM": {"moments_and_shares": "Hirshfeld's and Voronoi's, in our DFT code", "nearest_atoms_of_the_replaced_atom_Å": {"O": [1.96, 1.96, 1.96, 1.97]}, "by_charge": {"+1": {"nearest_atoms_Å": {"O": [2.12, 2.17, 2.3, 2.33]}, "guest_off_its_site_Å": 0.05, "largest_move_of_a_host_atom_Å": 0.34, "the_cell's_moment_μB": 2, "moment_on_the_guest_μB": 0.04, "highest_filled_orbital": {"eV": -0.03, "percent_on_the_guest": 0}, "lowest_empty_orbital": {"eV": 3.87, "percent_on_the_guest": 7}}, "0": {"nearest_atoms_Å": {"O": [2.14, 2.15, 2.2, 2.36]}, "guest_off_its_site_Å": 0.07, "largest_move_of_a_host_atom_Å": 0.33, "the_cell's_moment_μB": 1, "moment_on_the_guest_μB": 0.02, "highest_filled_orbital": {"eV": 0.07, "percent_on_the_guest": 1}, "lowest_empty_orbital": {"eV": 4.09, "percent_on_the_guest": 5}}, "-1": {"nearest_atoms_Å": {"O": [2.18, 2.18, 2.19, 2.23]}, "guest_off_its_site_Å": 0.02, "largest_move_of_a_host_atom_Å": 0.27, "the_cell's_moment_μB": 0, "highest_filled_orbital": {"eV": 0.18, "percent_on_the_guest": 1}, "lowest_empty_orbital": {"eV": 6.74, "percent_on_the_guest": 1}}}}}, "structure": {"host": {"relaxed_in": "r²SCAN", "relaxed_by": "our DFT code", "cell": {"a": 3.265, "b": 5.614, "c": 5.153}, "sites": [["Mg", "2a", 0, 0.1706, 0], ["Zn", "2b", 0.5, 0.333, 0.5002], ["O", "2a", 0, 0.1638, 0.6163], ["O", "2b", 0.5, 0.3324, 0.1146]], "starting_structure": "an ordered model of a disordered alloy, made by putting other elements into a structure from the Materials Project or the Crystallography Open Database and relaxing it with the learned potential PET-OMat"}, "defect_in_r²SCAN": {"supercell_vectors_Å": [[-6.529, 5.614, 5.153], [-6.529, 5.614, -5.153], [-6.529, -5.614, 5.153]], "the_16_nearest_atoms_from_the_guest_by_charge_Å": {"0": [["O", 1.8, 1.0, 0.58], ["O", -1.8, 1.0, 0.58], ["O", 0.0, -2.07, 0.58], ["O", 0.0, -0.04, -2.29], ["O", 0.0, -0.06, 3.11], ["Zn", 1.63, 0.91, 2.5], ["Zn", -1.63, 0.91, 2.5], ["Mg", 0.0, -1.95, 2.52], ["Zn", 1.65, 2.81, -0.03], ["Zn", -1.65, 2.81, -0.03], ["Zn", 1.71, 0.94, -2.64], ["Zn", -1.71, 0.94, -2.64], ["Mg", 3.3, -0.01, -0.04], ["Mg", -3.3, -0.02, -0.04], ["Zn", 1.65, -2.86, -0.03], ["Zn", -1.65, -2.86, -0.03]], "-1": [["O", 1.8, 1.01, 0.67], ["O", -1.8, 1.01, 0.67], ["O", 0.0, -2.08, 0.69], ["O", 0.0, -0.05, -2.22], ["Zn", 1.63, 0.91, -2.57], ["Zn", -1.64, 0.91, -2.57], ["Zn", 1.62, 0.91, 2.59], ["Zn", -1.62, 0.91, 2.6], ["Mg", 0.0, -1.94, -2.59], ["O", 0.0, -0.04, 3.24], ["Mg", 0.0, -1.92, 2.62], ["Zn", 1.64, 2.8, 0.01], ["Zn", -1.65, 2.8, 0.01], ["Zn", 1.63, -2.84, 0.01], ["Zn", -1.63, -2.84, 0.01], ["Mg", 3.28, 0.0, 0.01]]}}}, "notes": {"on all the methods": ["Charges from +1 to −1 were calculated, in a supercell of 64 atoms whose images lie 10.0 Å apart. There, at one mean-value k-point, away from Γ, VASP relaxed 23 defect structures with PBEsol, and then, with r²SCAN, the best at each charge that the defect held. A relaxation stops, often at its first step in the second functional, once it is predicted to gain under 4 meV more in the first or 8 meV in the second (16 after its first step), and that gain is counted. One that runs out of steps may have up to 50 meV left. The size correction (after Kumagai and Oba) uses a static permittivity of 6.5 to 7.7 by axis. Of the structures in PBEsol, 4 began from random distortions, at a charge of −1. Where PBEsol left other forms near the best there, the lowest few were relaxed in r²SCAN too. Last, three in PBEsol began from the best structure of a nearby charge. That stage found no clearly lower state that is counted.", "Only the nearest neighbours are listed, so longer bonds may be left out.", "Every value leaves out spin–orbit coupling, which in r²SCAN hardly changes the host's gap.", "The host was relaxed with its symmetry kept. On a coarser k-mesh that both codes took, VASP's gap with the supercell's PAW files differs from our DFT code's in HSE06 by −0.040 eV (−1.0%), and in DD-RSH-CAM by −0.059 eV (−1.0%). The conduction-band bottom is set by our DFT code's gap, so depths below it from VASP's cells would change by as much against VASP's own.", "DD-RSH-CAM's share of exact exchange comes from the electronic permittivity in r²SCAN, and wasn't made self-consistent. Fitted to the screening in the random-phase approximation on r²SCAN's bands, its inverse range is 1.39 Å⁻¹.", "The search can still miss a lower structure. In 91 settled defects of a random sample, twelve further random starting structures at each charge that they held lowered the least energy at some Fermi level by over 0.1 eV in 11, in r²SCAN's first supercell. The median of those falls was 0.4 eV (17% of the gap), and the largest 1.9 eV. Counting unstable charges too, 27 of 424 states fell by over 0.1 eV. This record's values include no such further random structures.", "To scale any error here, 0.1 eV is 2.6% of this crystal's gap in HSE06. The tests and other runs of ours that the methods' notes cite mostly used earlier builds of the programs."], "on r²SCAN": ["Aligned by the mean electrostatic potential, HSE06's valence-band top lies 0.92 eV below r²SCAN's, and its conduction-band bottom 0.29 eV above r²SCAN's, whose gap is 2.66 eV with the supercell's settings. Unless it is said below, a deep level stays put while those edges move, so its depth changes by that edge's shift.", "With r²SCAN, VASP also relaxed the states that are stable or nearly so in a larger supercell, of 160 atoms whose images lie 13.1 Å apart, and corrected them likewise. That changed their energies by +0.01 eV at 0 with the hole trapped and +0.01 eV at −1. The results include those changes, while the structures and the relaxation that follows a capture are the first cell's. Any other charge takes the change of the nearest one that was repeated without a trapped carrier. Counting from the valence-band top, the first cell alone gave (0/−1) at 1.18 eV.", "At the level (0/−1) the hole is localised on a single O (one with 1 Mg, 1 Na and 2 Zn neighbours). Its energy is taken from the orbital that it empties, in the distorted cell with that orbital filled, since r²SCAN would spread it out, and moves with the valence-band top from r²SCAN to HSE06. It isn't known whether the defect can turn positive, since no starting structure put a second hole into the first one's distortion.", "At a charge of −1, it has 4 O at 2.17 to 2.22 Å, where Mg had 4 O at 1.97 Å. At a charge of 0 the defect has the localised hole. 65% of its orbital is on one O. The O's bond to Mg, of 1.92 Å, lengthens by 0.10 Å, its 2 bonds to Zn, of 1.93 Å, lengthen by 0.07 Å, and its bond to Na, of 2.22 Å, lengthens by 0.07 Å.", "At a charge of +1 it or the atoms near it can rearrange, but the best such structure that was found misses being stable by 0.57 eV where it comes nearest: it has 4 O at 2.12 to 2.18 Å, where Mg had 4 O at 1.97 Å, and lies 0.5 Å off the site, and 2 O atoms have moved 0.9 to 1.0 Å off their sites, and two O have formed a bond of 1.53 Å.", "These energies put the crystal 51 meV per atom above its competing phases of other formulas, so it is taken as level with them, which narrows the chemical potentials' range or fixes them.", "At a charge of 0 the defect can capture an electron from the conduction-band bottom, which frees 2.69 eV. The atoms then move, by 1.5 amu^½ Å in mass-weighted distance, and give 0.70 eV to phonons, so the emission peaks at 1.99 eV. Of that relaxation, 0.31 eV is the correction for the cell's size, mostly for the ions' polarisation beyond it. The motion and its forces are only those within the cell. By the forces that set off that motion, the phonons' mean energy is 56 meV, and so the Huang–Rhys factor is 12. That makes the band 0.47 eV wide at half its height in the cold, and 0.52 eV at 300 K. The two states' parabolas cross 1.4 eV up, which is the classical barrier to capture without light. Any error in HSE06's gap passes into these energies. Stiff modes rule the phonons' mean energy, so the Huang–Rhys factor is a lower bound. In our tests of an earlier version of this method in GaN, emission peaks were 0.15 to 0.9 eV too low, or 4 to 26% of its gap.", "O₂ is taken as no richer than at 1000 K and 1 bar, and all else is at 0 K. With the Fermi level less than 1.10 eV below the conduction-band bottom its energy is below zero, so it would form until it had pushed the Fermi level back. No growth is in equilibrium with so unstable a crystal. ", "HSE06 often makes so wide a gap too narrow, by a few tenths of an eV or, in the widest, by over 2 eV, so levels may lie further from one edge or both than is given, and one just inside the true gap may be missed. The edges' error also passes into the formation energies of charged states, and of those with a shallow or localised carrier.", "The chemical potentials rest on energies at 0 K in r²SCAN, by our DFT code, of the elements, the host and any competing phases, each relaxed within its symmetry and searched for lower magnetic states in small cells. Those phases were picked from lists of known and predicted crystals by earlier calculations and learned potentials' estimates, so one may have been missed. Unmeasured cells that seem to be only the host with a little of the guest weren't counted."], "on HSE06": ["Our DFT code then relaxed the perfect cell and six of the defect's structures in HSE06, on the same lattice. The perfect cell's atoms moved by up to 0.01 Å, which gained 0.00 eV, and the defect's structures were given the same moves beforehand. The valence-band top and the gap of 3.87 eV are HSE06's by our DFT code for the crystal's own cell, whose atoms were relaxed likewise, but on a k-mesh and with its symmetry kept. That hardly changed the gap.", "At each structure's end our DFT code searched for a lower electronic state, with the net spin free. The atoms were held in that search, so it can miss a state that is lower only once they have moved. For the states that count it found none more than 0.03 eV lower.", "At a charge of 0 the defect was also relaxed from the structure and spin that it first had in DD-RSH-CAM, which gave no clearly lower state that it holds tightly. At a charge of +1 the defect was also relaxed from this hybrid's state at a charge of 0, with a further hole put on another O nearby, which gave no clearly lower state with that hole trapped.", "With r²SCAN, VASP also relaxed the states that are stable or nearly so in a larger supercell, of 160 atoms whose images lie 13.1 Å apart, and corrected them likewise. That changed their energies by +0.01 eV at 0 and +0.01 eV at −1. HSE06 wasn't run in that cell, and its energies at those charges are given the same changes. Any other charge takes the change of the nearest one that was repeated without a trapped carrier. Where its own hole is spread and not trapped, that state takes the change of the one without it.", "As the Fermi level rises through the gap, the defect's charge goes from +1 to 0, then −1. (+1/0) lies 0.17 eV above the valence-band top and 3.70 eV below the conduction-band bottom. (0/−1) lies 0.70 eV above the valence-band top and 3.17 eV below the conduction-band bottom.", "Counting from the valence-band top, the study from r²SCAN's energies, in the same gap, has (0/−1) at 1.17 eV. That study's energy at a charge of 0 isn't plain r²SCAN's, whose self-interaction tends to spread a carrier. The trapped hole's energy is taken from its orbital, as calculated in the same structure without that carrier.", "At a charge of −1, it has 4 O at 2.17 to 2.22 Å, where Mg had 4 O at 1.97 Å. At a charge of 0, with one unpaired electron and 71% of the atoms' spin on one O, it has 4 O at 2.14 to 2.32 Å, where Mg had 4 O at 1.97 Å. At a charge of +1, it has 4 O at 2.11 to 2.18 Å, where Mg had 4 O at 1.97 Å, and lies 0.5 Å off the site, and 2 O atoms have moved 1.0 Å off their sites, and two O have formed a bond of 1.49 Å.", "The defect's own relaxation in HSE06 gained 0.04 eV at +1, 0.02 eV at 0 and 0.01 eV at −1. With self-interaction taken out, the study in r²SCAN traps a hole 1.17 eV from the valence-band top, at a charge of 0. Methods can differ by half an eV or more on such a carrier, even on one structure.", "At a charge of 0 the defect can capture an electron from the conduction-band bottom, which frees 3.17 eV. The atoms then move, by 1.7 amu^½ Å in mass-weighted distance, and give 0.80 eV to phonons, so the emission peaks at 2.37 eV. Of that relaxation, 0.30 eV is the correction for the cell's size, mostly for the ions' polarisation beyond it. The motion and its forces are only those within the cell. By the forces that set off that motion, the phonons' mean energy is 54 meV, and so the Huang–Rhys factor is 15. That makes the band 0.49 eV wide at half its height in the cold, and 0.56 eV at 300 K. The two states' parabolas cross 1.7 eV up, which is the classical barrier to capture without light. Any error in HSE06's gap passes into these energies. Stiff modes rule the phonons' mean energy, so the Huang–Rhys factor is a lower bound. This hybrid's light, as it's calculated here, wasn't checked against measurement.", "HSE06 often makes so wide a gap too narrow, by a few tenths of an eV or, in the widest, by over 2 eV, so levels may lie further from one edge or both than is given, and one just inside the true gap may be missed.", "The search can miss holes that are trapped on separate anions, and the hybrid was given a further start for them only where its notes say so, on one choice of atoms. So a state with several holes may lie lower than any here, by some tenths of an eV or more, which would move or add levels on the valence band's side.", "This Na has no valence electron left to give once the defect's charge is −1, so at +1 the further holes are on the host's atoms."], "on DD-RSH-CAM": ["Our DFT code then relaxed the perfect cell and five of the defect's structures in DD-RSH-CAM, on the same lattice. The perfect cell's atoms moved by up to 0.01 Å, which gained 0.01 eV, and the defect's structures were given the same moves beforehand. The valence-band top and the gap of 5.73 eV are DD-RSH-CAM's by our DFT code for the crystal's own cell, whose atoms were relaxed likewise, but on a k-mesh and with its symmetry kept. That widened the gap by 0.01 eV. DD-RSH-CAM's share of exact exchange falls from 100% at short range to 30% at long range, which is the inverse of the crystal's electronic permittivity, and is half way between at 0.3 Å.", "At each structure's end our DFT code searched for a lower electronic state, with the net spin free. The atoms were held in that search, so it can miss a state that is lower only once they have moved. For the states that count it found none more than 0.03 eV lower.", "At a charge of +1 the defect was also relaxed from this hybrid's state at a charge of 0, with a further hole put on another O nearby, which gave the state that counts, whose gain on relaxing is from there. It takes the larger supercell's change at 0, whatever is said of its own charge.", "With r²SCAN, VASP also relaxed the states that are stable or nearly so in a larger supercell, of 160 atoms whose images lie 13.1 Å apart, and corrected them likewise. That changed their energies by +0.01 eV at 0 and +0.01 eV at −1. DD-RSH-CAM wasn't run in that cell, and its energies at those charges are given the same changes. Any other charge takes the change of the nearest one that was repeated without a trapped carrier. Where its own hole is spread and not trapped, that state takes the change of the one without it.", "As the Fermi level rises through the gap, the defect's charge goes from +1 to 0, then −1. (+1/0) lies 1.66 eV above the valence-band top and 4.07 eV below the conduction-band bottom. (0/−1) lies 2.28 eV above the valence-band top and 3.45 eV below the conduction-band bottom.", "Counting from the valence-band top, the study from r²SCAN's energies, in HSE06's gap of 3.9 eV, has (0/−1) at 1.17 eV. That puts (0/−1) 2.69 eV below HSE06's conduction-band bottom. That study's energy at a charge of 0 isn't plain r²SCAN's, whose self-interaction tends to spread a carrier. The trapped hole's energy is taken from its orbital, as calculated in the same structure without that carrier.", "At a charge of −1, it has 4 O at 2.18 to 2.23 Å, where Mg had 4 O at 1.97 Å. At a charge of 0, with one unpaired electron and 89% of the atoms' spin on one O, it has 4 O at 2.14 to 2.36 Å, where Mg had 4 O at 1.97 Å. At a charge of +1, with two unpaired electrons and 89% of the atoms' spin on two O, it has 4 O at 2.12 to 2.33 Å, where Mg had 4 O at 1.97 Å.", "The defect's own relaxation in DD-RSH-CAM gained 0.21 eV at +1, 0.69 eV at 0 and 0.01 eV at −1. With self-interaction taken out, the study in r²SCAN traps a hole 1.17 eV from the valence-band top, at a charge of 0. Methods can differ by half an eV or more on such a carrier, even on one structure.", "At a charge of 0 the defect can capture an electron from the conduction-band bottom, which frees 3.45 eV. The atoms then move, by 2.6 amu^½ Å in mass-weighted distance, and give 1.23 eV to phonons, so the emission peaks at 2.23 eV. Of that relaxation, 0.33 eV is the correction for the cell's size, mostly for the ions' polarisation beyond it. The motion and its forces are only those within the cell. By the forces that set off that motion, the phonons' mean energy is 49 meV, and so the Huang–Rhys factor is 25. That makes the band 0.58 eV wide at half its height in the cold, and 0.67 eV at 300 K. The two states' parabolas cross 1.0 eV up, which is the classical barrier to capture without light. Any error in DD-RSH-CAM's gap passes into these energies. Stiff modes rule the phonons' mean energy, so the Huang–Rhys factor is a lower bound. This hybrid's light, as it's calculated here, wasn't checked against measurement.", "In our tests on oxides of Zn, Cd or main-group metals, DD-RSH-CAM's gap was usually wider than the measured one, in nine of them by 0.7 eV on average. So this gap may be too wide, and levels may lie nearer one edge or both than is given.", "The search can miss holes that are trapped on separate anions, and the hybrid was given a further start for them only where its notes say so, on one choice of atoms. So a state with several holes may lie lower than any here, by some tenths of an eV or more, which would move or add levels on the valence band's side.", "A further hole began with its spin parallel to the others. "]}, "run_times": ["HSE06 single point, with a search for lower states, in our DFT code, 2 runs (64 atoms): 75 to 516 s each on 8 vCPUs (AMD EPYC, Intel Xeon).", "HSE06 relaxation, with a search for lower states, in our DFT code, 7 runs (64 atoms): 140 to 2,383 s each on 8 vCPUs (AMD EPYC, Intel Xeon).", "HSE06 band edges of the host in our DFT code (8 atoms): 12 s on 16 vCPUs (AMD EPYC).", "HSE06 relaxation of the host's own cell in our DFT code (8 atoms): 16 s on 8 vCPUs (AMD EPYC).", "HSE06 band edges of the host in our DFT code (8 atoms): 24 s on 8 vCPUs (AMD EPYC).", "DD-RSH-CAM single point, with a search for lower states, in our DFT code, 2 runs (64 atoms): 122 to 851 s each on 8 vCPUs (AMD EPYC, Intel Xeon).", "DD-RSH-CAM relaxation, with a search for lower states, in our DFT code, 6 runs (64 atoms): 355 to 3,138 s each on 8 vCPUs (AMD EPYC, Intel Xeon).", "DD-RSH-CAM band edges of the host in our DFT code (8 atoms): 14 s on 16 vCPUs (AMD EPYC).", "DD-RSH-CAM relaxation of the host's own cell in our DFT code (8 atoms): 81 s on 8 vCPUs (Intel Xeon).", "DD-RSH-CAM band edges of the host in our DFT code (8 atoms): 54 s on 8 vCPUs (Intel Xeon).", "HSE06 single point of a reference in our DFT code, 2 runs (1 to 2 atoms): 18 to 24 s each on 8 vCPUs (AMD EPYC).", "r²SCAN single point, with a search for lower states, in our DFT code, 3 runs (64 atoms): 30 to 39 s each on 8 vCPUs (AMD EPYC).", "r²SCAN single point of a reference in our DFT code, 2 runs (1 to 2 atoms): 4 s each on 8 vCPUs (AMD EPYC)."]}